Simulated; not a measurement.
{"formula": "Fe2AuBr8", "space_group": "C2/m", "property": "relaxed structure and formation energy", "method": {"name": "r²SCAN+U+rVV10 (U = 2.5 eV on Fe)", "program": "dft", "known_error": "On oxides and halides with a U in our tests, it missed measured formation enthalpies by 0.03 eV per atom and volumes by 2% on average. Its competing phases and elements may have used any of our builds. Put on one zero, their energies agreed within 0.13 meV per atom in nine of ten, but about one magnetic run in fifty ended in another state."}, "notes": ["A learned potential took the relaxation's first steps, and DFT finished it. No distortion of lower symmetry was looked for, except any that an order of spins or orbitals brings, so the crystal may be unstable against one.", "The values with spin–orbit coupling rest on a further run, with no atom moved and the spins started along c. All the others leave it out.", "The hull is built from a list of measured and predicted phases of these elements, in the same method. Most of those were relaxed by a learned potential and then loosely by DFT, which in a few left the potential's cell as it was.", "The energies of the metals with a U, and of O₂, F₂ and Cl₂, each have a shift that is fitted to measured formation enthalpies.", "A label such as Br1 counts that element's sites, in the structure's order.", "The formation energy is relative to Fe's fitted energy, fcc Au and solid Br₂.", "Our list of phases has no other structure of this formula, so none was compared.", "Its gap is called direct or indirect in the zone of the magnetic cell, which is twice as large as the crystal's primitive cell and folds its bands.", "In our tests on five chlorides and bromides, the gap in r²SCAN with a U was up to 1.5 eV too narrow.", "r²SCAN+U+rVV10 can choose the wrong magnetic order, or give one to a crystal that really has none."], "caution": "Some of these results are doubtful; see the notes after them.", "values": {"formation_energy_eV_per_atom": -0.428, "energy_above_hull_meV_per_atom": 102, "band_gap_eV": 0.41, "gap_is_direct": false, "least_direct_gap_eV": 0.44, "density_g_per_cm3": 4.75, "volume_Å3_per_atom": 30.14, "magnetic_order": "antiferromagnetic", "kind_of_order_is_decided_in_this_method": true, "net_moment_μB_per_formula_unit": 0.0, "formation_energy_with_spin_orbit_eV_per_atom": -0.423, "band_gap_with_spin_orbit_eV": 0.4, "dimensions_of_bonding": 1, "is_polar": false, "nearest_neighbours_Å": {"Fe–Br": 2.3, "Au–Br": 2.54}, "neighbours": {"Fe": "4 Br (1 at 2.30, 2 at 2.36 and 1 at 2.42 Å) [FeBr₄ tetrahedron, angles 101 to 113°]", "Au": "6 Br (2 at 2.54 and 4 at 2.87 Å, the nearest two 180° apart)", "Br1": "1 Fe at 2.42 Å and 1 Au at 2.54 Å (Fe–Br–Au 123°)", "Br2": "1 Fe at 2.30 Å", "Br3": "1 Fe at 2.36 Å and 1 Au at 2.87 Å (Fe–Br–Au 85°)"}, "shortest_distances_of_other_pairs_Å": {"Fe–Au": 3.56}, "lowest_mixture_of_other_formulas": [{"formula": "AuBr3", "space_group": "P2_1/c", "share_of_atoms": 0.364, "formation_energy_eV_per_atom": -0.172, "structure_is_from": "the Materials Project"}, {"formula": "FeBr3", "space_group": "R-3", "share_of_atoms": 0.364, "formation_energy_eV_per_atom": -0.658, "structure_is_from": "the Materials Project"}, {"formula": "FeBr2", "space_group": "P-3m1", "share_of_atoms": 0.273, "formation_energy_eV_per_atom": -0.838, "structure_is_from": "the Materials Project"}], "energy_above_that_mixture_meV_per_atom": 102}, "structure": {"cell": {"a": 13.202, "b": 7.924, "c": 6.411, "beta": 98.6}, "sites": [["Fe", "4i", 0.177, 0, 0.6319], ["Au", "2a", 0, 0, 0], ["Br", "4i", 0.1678, 0, 0.2517], ["Br", "4i", 0.351, 0, 0.7392], ["Br", "8j", 0.0951, 0.2377, 0.7531]], "relaxed_in": "r²SCAN+U+rVV10 (U = 2.5 eV on Fe)", "before_relaxation": {"source": "a calculated one from the Open Quantum Materials Database", "space_group": "C2/m", "cell": {"a": 13.016, "b": 9.675, "c": 6.548, "beta": 100.96}, "sites": [["Fe", "4i", 0.1872, 0, 0.6413], ["Au", "2a", 0, 0, 0], ["Br", "4i", 0.1699, 0, 0.2658], ["Br", "4i", 0.3655, 0, 0.7394], ["Br", "8j", 0.1065, 0.1919, 0.7618]]}}, "notes_on_the_results": {"notes": ["The crystal's relaxation moved far from the starting structure.", "Through its 4 Br, Fe shares an edge with 1 Au, and a corner with 1 Au. Through its 6 Br, Au shares edges with 2 Fe, and corners with 2 Fe.", "The strongest bonds, judged by their lengths, form chains, and the shortest contact between those is Br–Br at 3.76 Å.", "Occupations of the d shells' natural orbitals, out of 1 for each spin, with U = 2.5 eV on Fe: Fe, majority 1.00 × 4, 0.99 and minority 0.29 × 2, 0.23, 0.13 × 2.", "The electrons with a U may settle in several states, and this is the lowest that a search found in this cell.", "Spin–orbit coupling changes the gap by at most a third, and on average narrows the direct gaps by under a third of the least one, so the bands are taken not to be inverted by it."]}, "run_times": {"relaxation_and_ground_state": ["The learned potential PET-OMat, first guess at the structure, which DFT may not use (11 atoms): 9 s on 4 vCPUs (AMD EPYC).", "r²SCAN+U+rVV10 single point (11 atoms, 30 k-points, spin-polarised): 45 s on 4 vCPUs (AMD EPYC).", "r²SCAN+U+rVV10 single point, 3 runs (11 atoms, spin-polarised, light settings): from 10 s (54 k-points) to 23 s (60 k-points) on 16 vCPUs, summing to 48 s.", "r²SCAN+U+rVV10 search for the lowest filling of the orbitals, 2 runs (spin-polarised, light settings): 33 s (11 atoms, 9 k-points) and 41 s (22 atoms, 4 k-points) on 4 vCPUs (Intel Xeon).", "r²SCAN+U+rVV10 single point, 7 runs (11 atoms): from 7 s (48 k-points, light settings) to 19 s (48 k-points, spin-polarised, light settings) on 4 vCPUs, summing to 92 s.", "r²SCAN+U+rVV10 single point, 18 runs (spin-polarised): from 4 s (22 atoms, 12 k-points, light settings) to 23 s (22 atoms, 24 k-points, light settings) on 16 vCPUs, summing to 4.2 min.", "r²SCAN+U+rVV10 relaxation, 5 runs (spin-polarised): from 12 s (11 atoms, 144 k-points, 2 steps) to 40 s (11 atoms, 54 k-points, 11 steps) on 16 vCPUs, summing to 1.9 min.", "r²SCAN+U+rVV10 single point with band energies, 3 runs (22 atoms, spin-polarised): from 8 s (24 k-points, bands at 11 k-points) to 29 s (72 k-points, bands at 67 k-points) on 16 vCPUs (AMD EPYC), summing to 50 s.", "r²SCAN+U+rVV10+SOC single point with band energies, 2 runs (22 atoms, 24 k-points): 45 s (bands at 11 k-points) and 60 s (with a search for the band edges over many further k-points) on 16 vCPUs.", "Together these used 2.8 vCPU-hours."]}}